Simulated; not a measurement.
{"formula": "Ba3LaSb2O9", "space_group": "P-3m1", "property": "optical response and colour of a metal", "method": {"name": "r²SCAN", "program": "dft", "known_error": "In our tests on 21 metals, its reflectance near 633 nm missed the measured one by 4 percentage points in the median, but by 19 to 28 in copper, TiN and AuAl₂, and in an earlier test by 38 in VN."}, "notes": ["The spectrum is that of independent particles, without local fields or spin–orbit coupling. The free electrons' damping isn't calculated, but taken as 0.1 eV. The transitions between bands are smeared by 0.1 eV, and their lifetimes, which would smooth peaks and dips, are left out.", "A reflectance is a flat surface's at normal incidence, and the colour is that of its mirror reflection in daylight. They and ε are means over polarisations. The film is free-standing and has that mean ε, and the sunlight is AM1.5G. The sphere is far smaller than the wavelength, and a value for a range is a mean over photon energy.", "r²SCAN misplaces the f levels of La, so the transitions from or to them are unreliable.", "The lowest plasmon is taken as the first energy at which ε₁ rises through zero with an ε₂ under 2, or under 5 if that zero is sharp. The strongest peak of energy loss can lie far higher."], "caution": "The crystal's structure or ground state is in some doubt; see the notes after the results.", "values": {"unscreened_plasma_energy_of_free_electrons_eV": 2.09, "least_unscreened_plasma_energy_over_polarisations_eV": 0.59, "polarisation_of_plasmon_and_onset": "across c", "lowest_plasmon_eV": 1.18, "interband_onset_eV": 1.99, "width_of_clear_window_above_plasmon_eV": 0.81, "reflectance_percent": {"450 nm": 11, "550 nm": 11, "633 nm": 13, "650 nm": 12}, "permittivity_at_633_nm": {"ε1": 4.3, "ε2": 0.83}, "interband_ε2": {"0.5 eV": 0.0, "0.75 eV": 0.0, "1 eV": 0.0, "1.25 eV": 0.0, "1.5 eV": 0.0, "2 eV": 0.94, "3 eV": 0.51, "5 eV": 0.67}, "colour_CIELAB": {"L*": 40, "a*": 4, "b*": 0, "C*": 4}, "sunlight_absorbed_by_an_opaque_piece_percent": 80, "daylight_through_a_10_nm_film_percent": 88, "width_of_hyperbolic_range_eV": 0.81, "absorption_of_a_small_sphere_in_water_um2_per_um3": {"400 to 700 nm": 3.2, "700 to 1350 nm": 4.9}, "mean_interband_ε2_from_800_to_2500_nm": 0.0}, "structure": {"cell": {"a": 6.084, "c": 7.476}, "sites": [["Ba", "1a", 0, 0, 0], ["Ba", "2d", "1/3", "2/3", 0.317], ["La", "1b", 0, 0, 0.5], ["Sb", "2d", "1/3", "2/3", 0.838], ["O", "3e", 0.5, 0, 0], ["O", "6i", 0.1784, 0.8216, 0.6862]], "relaxed_in": "r²SCAN", "starting_structure": "a calculated one from the Alexandria database"}, "ground_state": {"method": "r²SCAN", "program": "dft", "energy_above_hull_meV_per_atom": 70, "magnetic_order": "none"}, "notes_on_the_results": {"notes": ["The free electrons' plasma energy is 2.09 eV (2.5 across c and 0.6 along c). The plasmon is given for light polarised across c, where the crystal conducts best. With the transitions between bands, the lowest plasmon lies at 1.18 eV, where that polarisation's ε₁ rises through zero and ε₂, with the free electrons' part, is 0.39. By axis, the lowest plasmons are: 1.18 eV across c and 0.26 eV along c.", "Up to 8 eV, the mean ε₂ of the transitions between bands has local peaks of 1.1 at 2.2 eV, 1.5 at 4.1 eV and 6.4 at 6.9 eV. For light polarised across c, the ε₂ of the transitions between bands first reaches 1 at 1.99 eV. It stays under 1 from the plasmon up to 1.99 eV, which is a clear window of 0.81 eV.", "At 633 nm, depending on the polarisation, it reflects 11% across c and 17% along c, a contrast of 6 points.", "Between 0.5 and 5 eV, a small sphere of it in water absorbs with its most prominent peak at 0.89 eV, where its cross-section for each volume is 71 μm² per μm³ and ε is −3.5 + 0.89i for the polarisation that absorbs most. The sphere's plasmon needs ε₁ near −3.5 and a small ε₂.", "From 0.31 eV to 1.12 eV the crystal is hyperbolic: ε₁ is negative for one polarisation and positive for another, and in both larger in size than ε₂. The loss matters least at 0.69 eV, where ε is −8.7 + 1.9i across c and 4.0 + 0.11i along c. Its lower end is set by the positive ε₁, and just beyond it ε is 1.2 + 1.2i along c. Its upper end is set by the negative ε₁, and just beyond it ε is −0.43 + 0.44i across c.", "The remaining notes are on the crystal's structure and ground state.", "The ground state's Fermi level lies about 1.6 eV above a gap of about 1.6 eV, with 1 electron between them for every 15 atoms.", "By the formula's charges, its Sb has a partly filled s shell, so in the real crystal those ions may split into two valences and open a gap. In our tests BaBiO₃, SrBiO₃ and BiO₂ were metals with one Bi site, but had gaps in lower forms with two."]}, "run_times": {"this_property": ["r²SCAN single point with independent-particle optics (15 atoms, 288 k-points, 162 bands, k·p interpolation between the k-points): 1.9 min on 4 vCPUs (AMD EPYC)."]}}